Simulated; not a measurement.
{"formula": "La2Ir4InSi3", "space_group": "P-4m2", "property": "relaxed structure and formation energy", "method": {"name": "r²SCAN", "program": "our DFT code", "known_error": "On alloys and other crystals with few anions or none in our tests, it missed measured formation enthalpies by 0.05 eV per atom and volumes by 1.5% on average. Its competing phases and elements may have used any of our builds. Put on one zero, their energies agreed within 0.13 meV per atom in nine of ten, but about one magnetic run in fifty ended in another state."}, "notes": ["The values with spin–orbit coupling rest on a further run, with no atom moved. All the others leave it out. In our tests on six compounds, our DFT code and VASP differed by 0.01 eV per atom on average in the coupling's effect on the formation energy.", "The hull is built from a list of measured and predicted phases of these elements, in the same method. Most of those were relaxed by a learned potential and then loosely by DFT, which in a few left the potential's cell as it was.", "In our tests the cohesive energies of 22 transition metals missed by 0.4 eV per atom on average, and a compound carries its elements' errors in proportion.", "The states at the Fermi level are averaged over about 0.1 eV.", "A label such as Ir1 counts that element's sites, in the structure's order.", "The formation energy is relative to double hcp La, fcc Ir, tetragonal In and diamond Si.", "Our list of phases has no other structure of this formula, so none was compared."], "values": {"formation_energy_eV_per_atom": -0.945, "energy_above_hull_meV_per_atom": 75, "cohesive_energy_eV_per_atom": 6.22, "band_gap_eV": 0.0, "states_at_fermi_level_per_eV_per_atom": 0.55, "unenhanced_sommerfeld_coefficient_mJ_per_K2_per_mol_of_atoms": 1.3, "density_g_per_cm3": 11.16, "volume_Å3_per_atom": 18.53, "magnetic_order": "none", "formation_energy_with_spin_orbit_eV_per_atom": -0.934, "band_gap_with_spin_orbit_eV": 0.0, "states_at_fermi_level_with_spin_orbit_per_eV_per_atom": 0.49, "dimensions_of_bonding": 3, "is_polar": false, "nearest_neighbours_Å": {"Ir–Si": 2.38, "Ir–In": 2.62, "La–Ir": 3.17}, "neighbours": {"La": "8 Ir (4 at 3.17 and 4 at 3.33 Å), 6 Si (4 at 3.26 and 2 at 3.37 Å) and 2 In at 3.37 Å [1 more Si at 3.82 Å]", "Ir1 and Ir2": "4 Si at 2.46 Å, 4 Ir at 2.99 Å and 4 La at 3.33 Å", "Ir3": "3 Si (1 at 2.38 and 2 at 2.62 Å), 2 In at 2.62 Å and 4 La at 3.17 Å", "In": "4 Ir at 2.62 Å, 4 Si at 2.99 Å and 4 La at 3.37 Å [distorted cuboctahedron]", "Si1": "4 Ir at 2.62 Å, 4 In at 2.99 Å and 4 La at 3.37 Å [distorted cuboctahedron]", "Si2": "5 Ir (1 at 2.38 and 4 at 2.46 Å) and 4 La at 3.26 Å [1 more La at 3.82 Å]"}, "shortest_distances_of_other_pairs_Å": {"Si–Si": 3.9}, "lowest_mixture_of_other_formulas": [{"formula": "LaIr2Si2", "space_group": "I4/mmm", "share_of_atoms": 0.5, "formation_energy_eV_per_atom": -1.125, "structure_is_from": "the Materials Project"}, {"formula": "LaIr2Si", "space_group": "I4_1/amd", "share_of_atoms": 0.24, "formation_energy_eV_per_atom": -1.075, "structure_is_by_analogy": true}, {"formula": "LaIrIn5", "space_group": "P4/mmm", "share_of_atoms": 0.14, "formation_energy_eV_per_atom": -0.533, "structure_is_from": "the Materials Project"}, {"formula": "LaIr3Si2", "space_group": "Imma", "share_of_atoms": 0.12, "formation_energy_eV_per_atom": -1.035, "structure_is_by_analogy": true}], "energy_above_that_mixture_meV_per_atom": 75}, "structure": {"cell": {"a": 4.225, "c": 10.384}, "sites": [["La", "2g", 0, 0.5, 0.2474], ["Ir", "1a", 0, 0, 0], ["Ir", "1b", 0.5, 0.5, 0], ["Ir", "2g", 0, 0.5, 0.65], ["In", "1c", 0.5, 0.5, 0.5], ["Si", "1d", 0, 0, 0.5], ["Si", "2g", 0, 0.5, 0.8793]], "relaxed_in": "r²SCAN", "before_relaxation": {"source": "a guess, made by putting other elements into a known structure and scaling its cell", "space_group": "P-4m2", "cell": {"a": 4.261, "c": 10.348}, "sites": [["La", "2g", 0, 0.5, 0.2526], ["Ir", "1a", 0, 0, 0], ["Ir", "1b", 0.5, 0.5, 0], ["Ir", "2g", 0, 0.5, 0.6343], ["In", "1c", 0.5, 0.5, 0.5], ["Si", "1d", 0, 0, 0.5], ["Si", "2g", 0, 0.5, 0.8744]]}}, "notes_on_the_results": {"notes": ["DFT reaches this structure both by itself and after a learned potential has taken the relaxation's first steps. No distortion of lower symmetry was looked for, except any that an order of spins or orbitals brings, so the crystal may be unstable against one.", "No lower state came from starting with parallel or opposed spins."]}, "run_times": {"relaxation_and_ground_state": ["The learned potential PET-MAD, first guess at the structure, which DFT may not use (10 atoms): 11 s on 4 vCPUs (AMD EPYC).", "Our DFT code, r²SCAN single point, 9 runs (10 atoms): from 11 s (196 k-points, light settings) to 31 s (196 k-points, spin-polarised, light settings) on 4 vCPUs (AMD EPYC), summing to 2.9 min.", "Our DFT code, r²SCAN single point, 4 runs (20 atoms, spin-polarised, light settings): from 17 s (98 k-points) to 23 s (108 k-points) on 16 vCPUs (AMD EPYC), summing to 79 s.", "Our DFT code, r²SCAN relaxation, 2 runs (10 atoms): 20 s (100 k-points, 5 steps) and 25 s (196 k-points, 6 steps) on 4 vCPUs (AMD EPYC).", "Our DFT code, r²SCAN single point with band energies (10 atoms, 256 k-points, bands at 126 k-points): 12 s on 16 vCPUs (AMD EPYC).", "Our DFT code, r²SCAN single point with density of states (10 atoms, 147 k-points, 1,176-point k-mesh for the density of states): 19 s on 4 vCPUs (AMD EPYC).", "Our DFT code, r²SCAN+SOC single point with density of states (10 atoms, 147 k-points, 1,176-point k-mesh for the density of states): 29 s on 16 vCPUs (AMD EPYC).", "Together these used 49 vCPU-minutes."]}}